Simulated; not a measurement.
{"property": "binding of a point defect to a dislocation", "host": "AlP", "host_structure": "zinc-blende", "dislocation": "30° Shockley partial", "burgers_vector": "1/6⟨112⟩, 2.24 Å long", "line": "⟨110⟩", "glide_plane": "{111}", "core": "P core", "form": "glide set, with its core atoms paired along the line", "defect": "interstitial Li", "series": ["Interstitials at the 30° Shockley partial (P core) in AlP, by defect", "Interstitial Li at the dislocations of AlP, by dislocation"], "definition": "The defect's energy in the perfect crystal less that at its best place found at the core, each over the same cell without it, so that a positive value means attraction. The defect is defined by the atoms added and removed, and may take any shape. The main value has the Fermi level at the middle of each method's own gap, and on each side the charge that HSE06 makes stable there, among those found. The cores' own bands keep their filling.", "cell": "A periodic cell of 576 atoms, 15.5 Å long along the line, has two straight dislocations of opposite sign, joined by a ribbon of intrinsic stacking fault. Each lies 19 Å from the nearest other, and the cell was strained to cancel its mean stress, except along the line. The two cores are chemically unlike, and can carry opposite charges, which shifts each one's electrostatic potential. One dislocation takes the defect.", "method": "Plane-wave PAW DFT in our DFT code, at 0 K, with no vibrations or spin–orbit coupling. Every run has a cutoff of 330 eV (the middle of its fade, and below the program's default for many elements) and Gaussian smearing of 0.01 eV. r²SCAN relaxed the structures, at its own lattice. The values in HSE06 and a dielectric-dependent r²SCAN hybrid (13.6% exact exchange, which is 1/ε∞ in r²SCAN) are single points on those. Each supercell's energy follows our DFT code's search for lower electronic states, magnetic ones included. The reference is a perfect supercell of 576 atoms with the same length along the line. Forces are under 0.02 eV/Å, at the k-point (¼, ¼, ¼). Charged cells have Kumagai and Oba's correction, with r²SCAN's static permittivity (a mean of 9.5), and the two cells are aligned by the potential at the atoms farthest from the cores. A charge counts only where our own test finds its carriers bound to the defect, and not spread through the cell or along a core. A carrier that only a hybrid's own relaxation would trap is missed.", "search": "At the core the learned potential PET-MAD made 96 relaxations, from unlike hollows and other places and from random leaps. At each charge of the main search another learned potential relaxed 76 starts. In 184 more in all, the interstitial had changed places with a near atom. DFT relaxed 24 structures: the lowest of those, and at other charges its own lowest, and some for their likeness to the crystal's best. The perfect crystal was searched likewise, with 6 in DFT.", "known_errors": "This kind of calculation missed its small check against measurements. In Si, r²SCAN binds neutral O 44% and neutral B 90% more strongly than measured, and neutral Au 53% more weakly, though measurements average over sites. A weaker check of sites, mostly against images of nitride alloys, passed with 9 of 10: in eight cases in GaN, AlN and diamond (four from one experiment) r²SCAN puts the solute on the observed side of the core, as its size alone would, and in GaN it picks the dislocation that gathers more Al, but not the one that gathers more Mg. Binding energies in other hosts, and the charge levels, are unchecked. In 15 repeats, a cell with 1.8 times the atoms changed r²SCAN's binding by 0.025 eV (3%) on average, and by up to 0.08 eV (20%) for a charged dopant in GaAs. In 5, a longer line changed it by 0.016 eV (1%) on average. In 29 random cases, two searches from different seeds, one twice as wide and neither with exchanges of atoms, gave main values within 0.05 eV in 25. For a vacancy and an interstitial in SiC they differed by 0.6 and 0.7 eV (19 and 66%). In 6 cases the energy at some charge differed by over 0.1 eV, so the other charges and the levels are less sure. On 67 bindings in 14 semiconductors, r²SCAN in VASP differed by 0.024 eV (2%) on average, and at most by 0.18 eV (43%), for Cu in InP. That leaves out five in which VASP ended in another spin state, and those in which it gave no value. In 58 tests of r²SCAN, PBEsol and RPBE on small cells, these settings gave forces within 0.5% of those at 600 eV with the default cores.", "doubts": ["A charged defect's binding here includes the electrostatic potential of a charged line, which depends on the distance to the other core, and in a real crystal on its screening.", "Some of these results are doubtful; see the notes after them."], "charge": {"at_the_core": -1, "in_the_perfect_crystal": 1}, "binding_energy_eV": {"r²SCAN": 0.41, "HSE06": 0.07, "dielectric-dependent r²SCAN hybrid": 0.3}, "agreement": "All find attraction. They span 0.34 eV, or 131% of their mean size.", "by_charge": {"+3": {"r²SCAN at the core": "changes the other dislocation's bonds, probably by passing carriers to it", "r²SCAN in the perfect crystal": "leaves holes in a band"}, "+1": {"r²SCAN at the core": "4 P + 6 Al at 2.39–2.91 Å, 0.0 μB", "r²SCAN in the perfect crystal": "4 P + 6 Al at 2.38–2.82 Å, 0.0 μB", "binding_eV": {"r²SCAN": -0.06, "HSE06": -0.07}}, "0": {"r²SCAN at the core": "4 P + 6 Al at 2.38–2.91 Å, 1.0 μB", "r²SCAN in the perfect crystal": "leaves electrons in a band"}, "−1": {"r²SCAN at the core": "4 P + 4 Al at 2.44–3.01 Å, 0.0 μB", "r²SCAN in the perfect crystal": "leaves electrons in a band"}, "−2": {"r²SCAN at the core": "4 P + 3 Al at 2.39–2.91 Å, 1.0 μB, but not stable while the clean core is neutral, so the core itself may hold these carriers", "r²SCAN in the perfect crystal": "not calculated"}, "−3": {"r²SCAN at the core": "4 P + 3 Al at 2.27–2.80 Å, 0.0 μB, but not stable while the clean core is neutral, so the core itself may hold these carriers", "r²SCAN in the perfect crystal": "not calculated"}}, "charge_levels": {"about": "Transitions between the charges that count, in eV above the perfect crystal's valence edge, so with no shallow, hydrogen-like ones. HSE06 has only the charges that r²SCAN makes stable, or nearly so, in or near its gap, at the core or in the crystal. The core's are given only within the window in which the clean core stays neutral, as judged by the clean array's bands and by opening a bond to trap two carriers.", "r²SCAN": {"crystal's_gap": 1.92, "in_the_perfect_crystal": "none found", "window": [1.04, 1.38], "at_the_core": "none found", "binding_eV_with_the_Fermi_level_at_the_window's_ends": [0.56, 1.24]}, "HSE06": {"crystal's_gap": 2.28, "in_the_perfect_crystal": "none found", "window": [1.08, 1.72], "at_the_core": "none found", "binding_eV_with_the_Fermi_level_at_the_window's_ends": [-0.05, 1.23]}}, "by_place": {"about": "r²SCAN's binding at each unlike place that it relaxed, with the charge +1 there and in the perfect crystal. It leaves out 1 where the defect didn't hold that charge or the other dislocation changed, which may be lower.", "columns": ["x from the core's middle (Å)", "y", "the clean site's volume (% over the crystal's)", "nearest atoms", "binding (eV)"], "rows": [[-1.9, 5.0, 1.7, "4 P + 6 Al at 2.39–2.91 Å", -0.06], [-0.6, 1.6, 4.0, "4 P + 4 Al at 2.43–3.03 Å", -0.18], [-1.4, -4.6, -2.0, "4 P + 6 Al at 2.34–2.84 Å", -0.19], [-4.3, 1.6, 3.3, "4 P + 6 Al at 2.46–2.99 Å", -0.23], [-4.6, -1.6, 0.2, "5 P + 5 Al at 2.44–3.02 Å", -0.24], [2.7, 1.8, 2.0, "4 P + 5 Al at 2.33–2.89 Å", -0.25]]}, "structures_in_r²SCAN": {"about": "Of the main states. Atoms are given in Å from the guest, with z along the line, and at the core y normal to {111}. The crystal's nearest neighbours are 2.37 Å apart. An interstitial's clean site is the six nearest atoms of the clean cell. A Löwdin charge depends on its basis, and suits only a comparison of the two places.", "clean_core": {"period_ang": 7.75, "in_7.75_ang_of_line": {"rings_of_3_4_5_or_7_atoms": {"5": 3}, "atoms_without_their_four_usual_neighbours": {"P bonded to 3 Al and 1 P": 2}}, "shortest_and_longest_bonds_ang": {"Al–P": [2.32, 2.46], "P–P": [2.28, 2.28]}, "least_and_greatest_bond_angle_deg": [90, 125]}, "at_the_core": {"ang_from_the_core's_middle": 1.1, "side": "the extra half-plane's (compressed)", "clean_site's_Voronoi_volume_percent_over_the_crystal's": 1.9, "electron's_potential_energy_at_the_clean_site_over_the_far_atoms'_eV": -0.52, "nearest_atoms": "4 P + 4 Al at 2.44–3.01 Å", "host_atoms_that_moved_over_0.3_bonds": 2, "Lowdin_charge_e": 0.75, "moment_added_to_the_cell_muB": 0.0, "charge_correction_eV": 0.08, "atoms": ["Li 0.00 0.00 0.00", "P -0.59 0.37 -2.34", "P -0.44 0.41 2.38", "P 0.53 -2.61 0.09", "P 2.61 0.55 -0.21", "Al 1.57 1.37 1.82", "Al -0.56 -1.92 -1.94", "Al -0.53 -1.89 2.17", "Al 1.51 1.32 -2.25", "Al -2.52 1.32 -1.47", "Al 2.76 -1.83 -0.07", "P -3.65 0.55 0.48", "Al -2.52 1.35 2.46", "P 1.28 3.68 1.29", "P -2.76 -2.68 -1.63", "Al -3.80 -1.83 0.35"]}, "in_the_perfect_crystal": {"nearest_atoms": "4 P + 6 Al at 2.38–2.82 Å", "host_atoms_that_moved_over_0.3_bonds": 0, "Lowdin_charge_e": 0.76, "moment_added_to_the_cell_muB": 0.0, "charge_correction_eV": 0.08, "atoms": ["Li 0.00 0.00 0.00", "P -1.13 0.80 -1.95", "P 2.25 0.80 0.00", "P 0.00 -2.38 0.00", "P -1.12 0.80 1.95", "Al 1.15 1.63 -1.99", "Al 2.30 -1.62 0.00", "Al -1.15 -1.62 -1.99", "Al -1.15 -1.62 1.99", "Al 1.15 1.63 1.99", "Al -2.30 1.63 0.00"]}}, "notes_on_the_results": {"doubts": ["In r²SCAN the clean cell would itself take up charge at that Fermi level, so the neutral line isn't the true reference there."]}, "run_times": ["r²SCAN relaxation of the host alone in the dipole's cell, with a search for lower electronic states, in our DFT code (576 atoms): 26 s on one H100.", "a search of a defect's sites and shapes, with the learned potential PET-MAD, 2 runs (576 atoms): 283 to 536 s each on 16 vCPUs (AMD EPYC 9755).", "r²SCAN relaxation of the defect in the dipole's cell, with a search for lower electronic states, in our DFT code, 24 runs (577 atoms): 25 to 118 s each on one H100.", "relaxations with a learned potential, and not DFT, 14 runs (577 atoms): 5 to 28 s each on one shared H100.", "r²SCAN relaxation of the host after the guest has left, in the dipole's cell, with a search for lower electronic states, in our DFT code, 6 runs (576 atoms): 33 to 161 s each on one H100.", "HSE06 single point of the defect in the dipole's cell, with a search for lower electronic states, in our DFT code, 4 runs (577 atoms): 47 to 51 s each on one H100.", "HSE06 single point of the host alone in the dipole's cell, with a search for lower electronic states, in our DFT code (576 atoms): 45 s on one H100.", "r²SCAN relaxation of carriers that the clean core traps, in the dipole's cell, with a search for lower electronic states, in our DFT code, 2 runs (576 atoms): 28 to 35 s each on one H100.", "HSE06 single point of carriers that the clean core traps, in the dipole's cell, with a search for lower electronic states, in our DFT code (576 atoms): 48 s on one H100.", "dielectric-dependent r²SCAN hybrid single point of the defect in the dipole's cell, with a search for lower electronic states, in our DFT code (577 atoms): 68 s on one H100.", "dielectric-dependent r²SCAN hybrid single point of the host alone in the dipole's cell, with a search for lower electronic states, in our DFT code (576 atoms): 65 s on one H100.", "r²SCAN relaxation of the host alone in the perfect supercell, with a search for lower electronic states, in our DFT code (576 atoms): 24 s on one H100.", "r²SCAN relaxation of the defect in the perfect supercell, with a search for lower electronic states, in our DFT code, 6 runs (577 atoms): 25 to 51 s each on one H100.", "HSE06 single point of the defect in the perfect supercell, with a search for lower electronic states, in our DFT code (577 atoms): 47 s on one H100.", "HSE06 single point of the host alone in the perfect supercell, with a search for lower electronic states, in our DFT code (576 atoms): 44 s on one H100.", "dielectric-dependent r²SCAN hybrid single point of the defect in the perfect supercell, with a search for lower electronic states, in our DFT code (577 atoms): 68 s on one H100.", "dielectric-dependent r²SCAN hybrid single point of the host alone in the perfect supercell, with a search for lower electronic states, in our DFT code (576 atoms): 68 s on one H100."]}